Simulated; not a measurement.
{"material": "amorphous Sn₄₁In₃₉Zn₂₀ oxide", "family": "amorphous oxide semiconductors", "design": {"base": "Sn", "second": "Zn", "second_percent": 20, "third": "In", "third_percent": 39, "fourth": null, "fourth_percent": 0}, "nominal_atomic_percent": {"In": 14.97, "O": 61.61, "Sn": 15.74, "Zn": 7.68}, "method": "The learned potential PET-MAD-S 1.6 cooled 6 melts of about 102 atoms (starting temperature 3500 to 3900 K) at 78 to 85 K/ps, with its pressure corrected to DFT's, to 45% of their starting temperature, and then to 300 K in a few ps. r²SCAN+rVV10 then relaxed each glass's atoms and volume at 0 K. Springs kept the hot anions from pairing. So fast a quench leaves more disorder than a real glass has, and the composition may really crystallise or unmix. VASP then calculated the cells in r²SCAN+rVV10 at one k-point, without spin. A cell counts as relaxed if no force is over 0.15 eV/Å. A learned potential proposes how the ions follow a strain or a field, and directions in which it slides are pinned. That can leave one cell's modulus a fifth too high. The moduli are Voigt's averages, an upper bound. Neighbours are counted within 1.32 times the cation's usual distance to its three nearest anions, and their means are over the cations. The mean bond length averages each kind of bond's median. The formation energy is from the elements' crystals and molecules, whose runs had their own cutoff and k-meshes, with no correction. The electrons' responses are plain r²SCAN's. ε∞ is from our DFT code, by perturbation theory on a 3×3×3 mesh, with the cells as VASP had relaxed them. The ions' part of κ is VASP's, with Born charges from a finite field at one k-point. The spectrum is VASP's, of independent electrons on a 3×3×3 mesh, with the empty bands raised by HSE06's shift. Tauc's line is fitted where α is 30,000 to 200,000 per cm, and no gap is given where it ends well below the cells' lowest transitions. The index is at 633 nm, from our DFT code's ε∞, with that spectrum's dispersion.", "check_against_measurements": {"summary": "Against measurements on dense films and bulk glasses of oxides and oxynitrides, this method's mean error, and its root-mean-square error in a change, were: density 1% low and 5% (45 cases); Young's modulus 18% low and 21% (29 cases); index 1% high and 3% (34 cases); dielectric constant κ 3% low and 37% (76 cases); Tauc gap 13% low and 23% (31 cases, and 1 with no value). Over amorphous materials of all sorts, they were 1% high and 2% for 50 bond lengths, and 1% high and 13% for 53 coordination numbers. No formation energy or thermal conductivity was compared. Those cases had ε∞ from VASP's finite field at one k-point, so the index and κ with our DFT code's ε∞ haven't been compared with measurements.", "properties": {"density": {"bar": "met", "least_change_taken_as_resolved": "12%"}, "Young's modulus": {"bar": "missed, with an error in a change of 21% (23% among films), against a bar of 11% and 64% for predicting no change", "least_change_taken_as_resolved": "26%"}, "refractive index": {"bar": "missed, with an error in a change of 4.1% among films, against a bar of 3.5% and 19% for predicting no change", "least_change_taken_as_resolved": "7%"}, "dielectric constant κ": {"bar": "missed, with an error in a change of 37% (45% among films), against a bar of 15% and 90% for predicting no change", "least_change_taken_as_resolved": "57%"}, "mean bond length": {"bar": "missed, with an error in a change of 2.7% among films, against a bar of 2% and 22% for predicting no change", "least_change_taken_as_resolved": "4%"}, "mean coordination number": {"bar": "missed, with an error in a change of 13% (15% among films), against a bar of 10% and 69% for predicting no change", "least_change_taken_as_resolved": "17%"}}}, "density_g_per_cm3": {"mean": 6.586, "standard_error": 0.029, "cells": 6}, "youngs_modulus_gpa": {"mean": 109.927, "standard_error": 3.62, "cells": 6}, "refractive_index": {"mean": 2.164, "standard_error": 0.011, "cells": 4}, "static_dielectric_constant": {"mean": 16.75, "standard_error": 0.765, "cells": 4}, "mean_coordination": {"mean": 5.451, "standard_error": 0.039, "cells": 6}, "mean_bond_length_angstrom": {"mean": 2.092, "standard_error": 0.004, "cells": 6}, "formation_energy_ev_per_atom": {"mean": -1.747, "standard_error": 0.003, "cells": 6}, "reuss_lower_bound_on_youngs_modulus_gpa": 94.608, "neighbours": {"In": {"O": {"number": 5.652, "median_distance_angstrom": 2.157}}, "O": {"In": {"number": 1.379, "median_distance_angstrom": 2.157}, "Sn": {"number": 1.483, "median_distance_angstrom": 2.064}, "Zn": {"number": 0.536, "median_distance_angstrom": 2.001}}, "Sn": {"O": {"number": 5.823, "median_distance_angstrom": 2.064}}, "Zn": {"O": {"number": 4.298, "median_distance_angstrom": 2.001}}}, "notes_on_the_results": {"remarks": ["HSE06's highest filled and lowest empty levels at Γ, which may be a defect's, lie 2.09, 1.73, 2.09, 2.06 eV apart in the cells. It puts the six levels on each side of the gap 1.13 eV further apart, on average, than r²SCAN does.", "No Tauc gap is given, since the fitted line ends below the cells' lowest transitions.", "The cells' own indices are 2.174, 2.151, 2.140, 2.191, and those cells' mean density is 6.560 g/cm³.", "These cells' mean spectrum absorbs at the index's wavelength (α is about 2,000 cm⁻¹), so that figure is the real part."]}, "run_times": ["r²SCAN response to a field in our DFT code, 4 runs (99 to 104 atoms): 28 to 31 s each on one H100."]}